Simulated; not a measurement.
{"formula": "AgSe3", "space_group": "I4/mmm", "property": "optical response and colour of a metal", "method": {"name": "r²SCAN", "program": "dft", "known_error": "In our tests on 21 metals, its reflectance near 633 nm missed the measured one by 4 percentage points in the median, but by 19 to 28 in copper, TiN and AuAl₂, and in an earlier test by 38 in VN."}, "notes": ["The spectrum is that of independent particles, without local fields or spin–orbit coupling. The free electrons' damping isn't calculated, but taken as 0.1 eV. The transitions between bands are smeared by 0.1 eV, and their lifetimes, which would smooth peaks and dips, are left out.", "r²SCAN puts the filled d bands of Ag too high, so any transitions from them begin too low, in a true metal by some tenths of an eV.", "The lowest plasmon is taken as the first energy at which ε₁ rises through zero with an ε₂ under 2, or under 5 if that zero is sharp. The strongest peak of energy loss can lie far higher. Over 8 eV ε₁ often grazes zero, so the plasmon can be many eV wide, and another zero could have counted. Its energy hasn't been tested against measurement."], "values": {"unscreened_plasma_energy_of_free_electrons_eV": 6.21, "least_unscreened_plasma_energy_over_polarisations_eV": 2.35, "polarisation_of_plasmon_and_onset": "across c", "lowest_plasmon_eV": 18.69, "interband_onset_eV": null, "reflectance_percent": {"450 nm": 76, "550 nm": 75, "633 nm": 81, "650 nm": 83}, "permittivity_at_633_nm": {"ε1": -9.8, "ε2": 28}, "dip_in_reflectance": {"wavelength_nm": 490, "reflectance_percent": 72}, "interband_ε2": {"0.5 eV": 131, "0.75 eV": 27, "1 eV": 12, "1.25 eV": 7.6, "1.5 eV": 25, "2 eV": 28, "3 eV": 7.9, "5 eV": 3.7}, "plasmonic_quality_−ε1/ε2_at_633_nm": 0.35, "colour_CIELAB": {"L*": 90, "a*": 3, "b*": 0, "C*": 3}, "sunlight_absorbed_by_an_opaque_piece_percent": 20, "daylight_through_a_10_nm_film_percent": 26, "width_of_hyperbolic_range_eV": 1.09, "absorption_of_a_small_sphere_in_water_um2_per_um3": {"400 to 700 nm": 14, "700 to 1350 nm": 0.74}, "mean_interband_ε2_from_800_to_2500_nm": 27}, "structure": {"cell": {"a": 3.958, "c": 11.001}, "sites": [["Ag", "2a", 0, 0, 0], ["Se", "2b", 0, 0, 0.5], ["Se", "4e", 0, 0, 0.2559]], "relaxed_in": "r²SCAN", "starting_structure": "a calculated one from the Alexandria database"}, "ground_state": {"method": "r²SCAN", "program": "dft", "energy_above_hull_meV_per_atom": 118, "magnetic_order": "none"}, "notes_on_the_results": {"notes": ["A reflectance is a flat surface's at normal incidence, and the colour is that of its mirror reflection in daylight. They and ε are means over polarisations. The film is free-standing, and the sunlight is AM1.5G. The sphere is far smaller than the wavelength, and a value for a range is a mean over photon energy. The dip is the lowest clear local minimum from 390 to 750 nm, and its place is only rough.", "The crystal is so anisotropic that the film is calculated from the whole tensor of ε, and not from its mean. The film's value is the daylight that passes through flat grains which are much wider than the wavelength, averaged over all their orientations, for unpolarised light that falls face on. A single crystal 10 nm thick would pass 22 to 37%, depending on its orientation. A film whose grains are far smaller than its thickness would pass 19%, by Bruggeman's effective medium. We haven't tested either model of the grains against a measured film, and grains of a size between them can give a value outside both.", "The free electrons' plasma energy is 6.21 eV (7.4 across c and 2.3 along c). The plasmon is given for light polarised across c, where the crystal conducts best. That polarisation's ε₁ first rises through zero at 4.24 eV, but with an ε₂ of 3.1 that is too damped to count as a plasmon. With such a loss a zero counts only if its width is under a fifth of its energy, and this one's width is 2.24 eV. The lowest zero that is sharp, or has little loss, is the plasmon at 18.69 eV. By axis, the lowest plasmons are: none under 8 eV (a zero at 4.24 eV is too damped) across c and 6.45 eV (a zero at 0.37 eV is too damped) along c.", "Up to 8 eV, the mean ε₂ of the transitions between bands has local peaks of 32 at 1.7 eV and 4.1 at 5.3 eV. For light polarised across c, the ε₂ of the transitions between bands is already over 1 at 0.3 eV, the lowest energy that is looked at, so no onset is given. A clear window, in which it stays under 1 just above the plasmon, is looked for only where the plasmon lies under 5 eV.", "At 633 nm, by axis, ε is −15 + 5.2i across c and 0.27 + 73i along c. Depending on the polarisation, it reflects 85% across c and 72% along c, a contrast of 13 points.", "Between 0.5 and 5 eV, a small sphere of it in water absorbs with its most prominent peak at 3.64 eV, where its cross-section for each volume is 121 μm² per μm³ and ε is −3.4 + 2.2i for the polarisation that absorbs most. The sphere's plasmon needs ε₁ near −3.5 and a small ε₂.", "From 0.44 eV to 1.53 eV the crystal is hyperbolic: ε₁ is negative for one polarisation and positive for another, and in both larger in size than ε₂. The loss matters least at 1.29 eV, where ε is −52 + 8.9i across c and 69 + 12i along c. Its lower end is set by the positive ε₁, and just beyond it ε is 9.3 + 10i along c. Its upper end is set by the positive ε₁, and just beyond it ε is 76 + 78i along c."]}, "run_times": {"this_property": ["r²SCAN single point with independent-particle optics (4 atoms, 800 k-points, 400-point k-mesh for the optics, 60 bands, k·p interpolation between the k-points): 47 s on 4 vCPUs (Intel Xeon)."]}}